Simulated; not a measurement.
{"formula": "Ba5P4", "space_group": "Cmce", "property": "barrier to an ion's migration", "of": {"ion": "Ba", "charge": 2, "mechanism": "vacancy", "path": "the easiest"}, "method": {"name": "HSE06 in a supercell, on paths from nudged elastic bands in the learned potential PET-MAD", "program": "The DFT code, with UPET 0.3.1 and ASE 3.30 for the paths", "known_error": "In our tests on 21 barriers of charged defects in insulators, nearly all of them vacancies, HSE06 missed the measured one by 0.16 eV on average and was too low in 17, where r²SCAN missed by 0.13 eV."}, "notes": ["The barrier is the least energy, above the lowest form of one isolated vacancy, at which the hops that were found join into an endless path. The energy to make the vacancy, its binding to other defects, and zero-point motion are left out.", "The potential's own figures and the hops' lengths come from structures that the learned potential PET-MAD relaxed and DFT didn't. The potential was trained on r²SCAN, and has no notion of charge.", "HSE06 samples the supercell's whole zone with one special k-point.", "An element's sites are numbered in the order in which the structure lists them.", "The search follows a limited number of forms and hops, and can miss a lower path.", "Fixed settings of the search for hops, unless a run says otherwise: BFGS relaxes the defect's forms to 0.015 eV/Å or for 150 steps, whichever comes first. Each hop is first relaxed halfway along, in up to 5 of the roomiest ways past the atoms in between. Only hops that may bear on a barrier, and a few more, get a band, by one of those ways. Another way gets one only if its middle lies below that band's top, so a lower way can be missed. A band starts with 5 to 9 images between its ends, and has springs of 1 eV/Å² and the improved tangent. FIRE moves it to 0.3 eV/Å or for 25 steps, and then, with its top image climbing and looser limits for the others, to 0.04 eV/Å or for 80 steps. A band that passes a resting place is split there. A top image that hasn't settled is then moved on its own, by BFGS. A hop is given up if its ends relax to other places, if over 0.12 eV/Å is left on its top image, or if an atom jumps over 2.2 Å between images. In a larger cell BFGS relaxes each form and saddle to 0.01 eV/Å or for 110 steps, with a saddle kept from moving along its unstable mode, or along its band if none is found. It counts as lost there if its fastest atom's distance to one of its 4 nearest neighbours changes by over 0.3 Å. Any band still running 120 minutes into the search is stopped, and so is any relaxation at 180 minutes.", "Fixed settings of the denser bands in PET-MAD: up to 12 hops that still have no saddle, and may decide the easiest path or the barrier that was asked for, get such bands from two starts, and keep the lower. Those have 7 to 35 images between their ends, whatever number the run has set, and springs of 5 eV/Å². FIRE moves them whole for up to 250 steps, and only then do their top images climb, by BFGS. They are given up 220 minutes into the search, and in this potential the search's other two limits on time are 180 minutes longer than usual.", "Fixed settings of DFT's correction of a hop: it takes up to 10 quasi-Newton steps, which start from the potential's force constants and move no atom over 0.2 Å. They end once the next is predicted to change the energy by under 0.02 eV, or 0.06 after the last that is allowed, and that change is added. A saddle whose first forces reach 0.15 eV/Å (rms) is also tested by a step off it, if any step is left. HSE06 takes its own such steps after the semilocal functional's, from that one's geometry and force constants wherever it has settled the cell.", "The remaining notes are on the crystal's structure and ground state.", "The gap in r²SCAN+rVV10 is typically 20 to 30% too narrow, by our tests."], "values": {"barrier_eV": 0.7, "path_crosses_the_crystal": "in the ac plane", "hops_calculated_in_DFT": [{"between": "Ba1 and the split form on Ba2/Ba2", "atoms_move_by_Å": [3.93, 1.81], "saddle_above_the_lowest_form_eV": 0.7}, {"between": "Ba1 and the split form on Ba2/Ba2", "atoms_move_by_Å": [3.99, 1.81], "saddle_above_the_lowest_form_eV": 0.84}], "energy_above_the_lowest_form_eV": {"Ba1": 0.0, "the split form on Ba2/Ba2": 0.29}, "neighbours_of_the_ion_that_moves_farthest": {"at_the_limiting_saddle": "4 P at 3.01 to 3.40 Å and 5 Ba at 3.76 to 4.36 Å", "nearest_other_atom_there": "P at 4.62 Å", "nearest_P_there_had_they_not_moved": "2.62 to 3.52 Å", "nearest_P_when_it_is_on_its_lattice_site": "6 at 3.20 to 3.72 Å"}, "by_the_learned_potential_alone": {"barrier_without_size_correction_eV": 0.91, "energies_along_the_limiting_hop_without_size_correction_eV": [0.0, 0.24, 0.68, 0.91, 0.82, 0.64, 0.55], "limiting_hop_bows_by_Å": 0.3}}, "structure": {"cell": {"a": 16.526, "b": 8.346, "c": 8.429}, "sites": [["Ba", "4a", 0, 0, 0], ["Ba", "16g", 0.1471, 0.1686, 0.3359], ["P", "8d", 0.1975, 0, 0], ["P", "8f", 0, 0.0977, 0.5961]], "relaxed_in": "r²SCAN+rVV10", "starting_structure": "a calculated one from the Materials Project"}, "ground_state": {"method": "r²SCAN+rVV10", "program": "dft", "energy_above_hull_meV_per_atom": 0, "magnetic_order": "none"}, "notes_on_the_results": {"notes": ["The supercell has 72 atoms and repeats every 11.9 Å, with the crystal's lattice held. The vacancy is made by removing Ba²⁺, against a uniform background charge, so no polaron goes with it. The lattice is r²SCAN+rVV10's, and HSE06's own could give another barrier. Nothing is added to HSE06 for the dispersion forces that the ground state's method has. The potential has no notion of charge, so its own energies may be those of another charge.", "As the potential relaxes it in this supercell, without DFT, the vacancy is lowest at Ba1. It is 0.54 eV higher when split, with one Ba between two empty sites, Ba2 and Ba2, that lie 3.70 Å apart (that Ba has 4 P at 3.09 to 3.26 Å and 8 Ba at 4.12 to 4.80 Å). A plain vacancy at Ba2 isn't stable.", "The barrier isn't corrected for the strain between the defect and its periodic copies, which is often worth 0.1 eV. The potential's correction, from a cell of 288 atoms (23.5 Å), wasn't applied, since the potential misses HSE06's energy for a form or saddle here by over 0.2 eV. The potential's own barrier is about the same in both cells, at 0.91 and 0.93 eV. By a sum over point charges, the charge's interaction with its copies makes the barrier too high by about 0.5 eV divided by the static permittivity, which wasn't calculated.", "For comparison, r²SCAN+rVV10 by the DFT code puts the limiting saddle 0.80 eV above the same form of the vacancy, in the same supercell, where HSE06 has 0.70.", "On the vacancy as r²SCAN+rVV10 had relaxed it, HSE06 found forces of 0.05 eV/Å (rms), and took 1 step, which moved atoms by up to 0.02 Å. On the saddle as r²SCAN+rVV10 had relaxed it, HSE06 found forces of 0.05 eV/Å (rms), and took 1 step, which moved atoms by up to 0.11 Å.", "Of 9 candidate hops, the potential has a finished band for 5. The search dropped 1 of the 9 beforehand, for lying over about 5 eV halfway or for sliding to another resting place. With no correction for the cell's size, it has the limiting hop's top at 0.91 eV. The lowest hops that this calculation left to the potential are one from Ba1 to the split form on Ba2/Ba2, in which 3 atoms move, but not in step, by 3.95, 3.93 and 1.81 Å, with its top at 1.28 eV; one from the split form on Ba2/Ba2 to the split form on Ba2/Ba2, in which 3 atoms move, but not in step, by 3.95, 1.96 and 1.81 Å, at 1.37 eV; one from Ba1 to the split form on Ba2/Ba2, in which 3 atoms move, but not in step, by 4.42, 3.99 and 1.81 Å, at 2.06 eV. Those with no finished band include one from the split form on Ba2/Ba2 to the split form on Ba2/Ba2, in which 3 atoms move, by 4.43, 1.96 and 1.81 Å, whose roughly relaxed middle lies at 2.01 eV.", "HSE06's barrier was sought only for the easiest path. In the semilocal functional, the easiest path takes 0.82 eV, and joining hops into one network in all three directions takes 0.92 eV, by a calculation that rests partly on structures which only the potential relaxed.", "In the supercell the potential has 0.91 eV for the saddle that limits its own easiest path, and on the same structures, with no atom moved, a second potential, PET-OMat, has 0.85 eV."]}, "run_times": {"this_property": ["HSE06 single point, 9 runs: from 16 s (18 atoms, 6 k-points) to 2.4 min (71 atoms, 1 k-point, charged cell) on 16 vCPUs (Intel Xeon), summing to 16 min.", "r²SCAN+rVV10 single point (18 atoms, 6 k-points): 9 s on 4 vCPUs (Intel Xeon).", "r²SCAN+rVV10 single point, 8 runs (71 atoms, 1 k-point, charged cell): 9 to 26 s each on 16 vCPUs, summing to 2.3 min.", "The learned potential PET-MAD, relaxations and nudged elastic bands for a vacancy's hops, then single points of the smaller cell in PET-OMat (71 atoms, at least 5 paths, minima and saddles relaxed again with 287 atoms): 5.2 min on 16 vCPUs (Intel Xeon).", "The learned potential PET-MAD, finite-difference Hessian to precondition DFT's steps, 4 runs (71 atoms): 37 to 50 s each on 4 vCPUs (Intel Xeon), summing to 2.8 min.", "Together these used 6.5 vCPU-hours."]}}